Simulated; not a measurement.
{"formula": "NdCuS2", "space_group": "P2_1/c", "property": "point defect", "of": {"defect": "S vacancy", "site": ["S", "4e", 0.4128, 0.1154, 0.7239]}, "method": {"name": "r²SCAN supercell at one k-point, searched from several starting structures in PBEsol, corrected for its size, and set against HSE06's band edges", "program": "VASP 6.6.1, with our DFT code for the band edges and the permittivity, and pydefect 0.10.1 for the correction", "known_error": "Seven anion vacancies' levels were 0.6 eV from measured ones on average; formation energies were 0.5 eV off for Schottky and Frenkel pairs, nearly all in halides, and a like calculation of neutral oxygen vacancies was 0.8 eV off."}, "notes": ["Charges from +2 to −2 were calculated, in a supercell of 48 atoms whose images lie 9.7 Å apart. There, at one mean-value k-point, away from Γ, VASP relaxed twelve defect structures with PBEsol, and then, with r²SCAN, the best at each charge that the defect held. A relaxation stops, often at its first step in the second functional, once it is predicted to gain under 4 meV more in the first or 8 meV in the second, and that gain is counted. One that runs out of steps may have up to 50 meV left. The size correction (after Kumagai and Oba) uses a static permittivity of 16.0 to 19.3 by axis. Of two sites it is on the one that is lowest at a charge of +2, by 0.02 eV in PBEsol. Its other charges were started only there, and on another site its levels may differ.", "Aligned by the mean electrostatic potential, HSE06's valence-band top lies 0.58 eV below r²SCAN's, and its conduction-band bottom 0.10 eV above r²SCAN's, whose gap is 1.39 eV with the supercell's settings. The 4f electrons of Nd are held in the core, so any band edge, level or trapping that they would bring is left out. Unless it is said below, a deep level stays put while those edges move, so its depth changes by that edge's shift.", "The remaining notes are on the crystal's structure and ground state.", "Nd is calculated as trivalent, with its 4f electrons held in the core, so their moment and levels are left out. Its PAW file is pslibrary's, regenerated with an added f projector that was set by agreement with VASP.", "r²SCAN puts Cu's and Ag's filled d levels too high, so such a compound's gap is typically 0.6 to 1.1 eV too narrow, and can close."], "caution": "Some of these results are doubtful; see the notes after them.", "structure": {"cell": {"a": 6.522, "b": 7.19, "c": 6.863, "beta": 97.74}, "sites": [["Nd", "4e", 0.191, 0.0514, 0.3013], ["Cu", "4e", 0.4232, 0.6594, 0.4465], ["S", "4e", 0.0861, 0.7256, 0.4983], ["S", "4e", 0.4128, 0.1154, 0.7239]], "relaxed_in": "r²SCAN", "starting_structure": "a measured one from the Crystallography Open Database"}, "values": {"host_band_gap_eV": 2.07, "stable_charges": [2, 0, -1, -2], "transition_levels": [{"charges": "+2/0", "above_valence_band_eV": 1.02, "below_conduction_band_eV": 1.05}, {"charges": "0/-1", "above_valence_band_eV": 1.9, "below_conduction_band_eV": 0.17}, {"charges": "-1/-2", "above_valence_band_eV": 2.0, "below_conduction_band_eV": 0.06}], "formation_energy_with_fermi_level_at_valence_band_top_eV": {"+2": 0.61, "+1": 1.8, "0": 2.65, "-1": 4.54, "-2": 6.55}, "formation_energy_with_fermi_level_in_mid_gap_eV": 2.65, "growth_for_these_energies": {"favours_the_defect": "most", "chemical_potentials_from_elements_at_0_K_eV": {"S": -0.94}, "in_equilibrium_with": ["elemental Cu", "solid Nd₂S₃ from the Materials Project"]}, "opposite_growth": {"chemical_potentials_from_elements_at_0_K_eV": {"S": -0.22}, "in_equilibrium_with": ["solid CuS from the Materials Project", "solid Nd₁₀S₁₉ from the Materials Project"], "adds_to_formation_energy_eV": 0.72}, "unpaired_electrons": {"+2": 0, "0": 0, "-1": 1, "-2": 0}, "capture_of_a_carrier": {"charge_before": 1, "captures": "hole", "zero_phonon_line_eV": 1.19, "relaxation_energy_eV": 0.48, "mean_phonon_energy_meV": 20, "huang_rhys_factor": 24.5, "classical_barrier_to_nonradiative_capture_eV": 0.26, "emission_peak_if_radiative_eV": 0.71, "emission_width_at_300_K_eV": 0.38}}, "ground_state": {"method": "r²SCAN", "program": "our DFT code", "energy_above_hull_meV_per_atom": 0, "magnetic_order_without_4f_moments": "none"}, "notes_on_the_results": {"notes": ["The level (+2/0) takes more than one electron at once (negative U), and there the charge +1 lies 0.17 eV higher.", "At a charge of +2, one Cu atom nearby moves 1.2 Å away from the site, and then has 4 S at 2.23 to 2.49 Å. At a charge of 0, its 3 nearest Cu (at first 2.34 to 2.49 Å away) move by 0.2 to 0.6 Å inwards. At a charge of −1, with one unpaired electron and 54% of the atoms' spin on three Cu and two Nd, its 3 nearest Cu (at first 2.34 to 2.49 Å away) move by 0.2 to 0.7 Å inwards. At a charge of −2, its 3 nearest Cu (at first 2.34 to 2.49 Å away) move about 0.2 Å inwards.", "At a charge of +1 the defect can capture a hole from the valence-band top, which frees 1.19 eV. The atoms then move, by 4.2 amu^½ Å in mass-weighted distance, and give 0.48 eV to phonons, so the emission peaks at 0.71 eV. Of that relaxation, 0.12 eV is the correction for the cell's size, mostly for the ions' polarisation beyond it. The motion and its forces are only those within the cell. By the forces that set off that motion, the phonons' mean energy is 20 meV, and so the Huang–Rhys factor is 25. That makes the band 0.23 eV wide at half its height in the cold, and 0.38 eV at 300 K. The two states' parabolas cross 0.26 eV up, which is the classical barrier to capture without light. Any error in HSE06's gap passes into these energies. This capture is at the level (+2/+1), 1.19 eV above the valence-band top and 0.87 eV below the conduction-band bottom. That isn't among the levels above, since the state at a charge of +1 misses being stable by 0.17 eV where it comes nearest. In that state, with one unpaired electron and 60% of the atoms' spin on one Cu and three Nd, one Cu atom nearby moves 1.2 Å away from the site, and then has 4 S at 2.23 to 2.49 Å. Stiff modes rule the phonons' mean energy, so the Huang–Rhys factor is a lower bound. In our tests in GaN, this method's emission peaks were 0.15 to 0.9 eV too low.", "That near the conduction-band bottom, and at so high a charge, (−1/−2) may not lie in the gap at all, given the error of the correction for the cell's size.", "The level (−1/−2) lies inside r²SCAN's own conduction band, and would leave the gap if it moved with that edge to HSE06's. The charge −1 is stable by only 0.05 eV, which is within this method's error, so it may not be stable at all. Only the nearest neighbours are listed, so longer bonds may be left out.", "The remaining notes are on the crystal's structure and ground state.", "Learned potentials relaxed some other structures of this formula and put them higher, and DFT didn't calculate them, so one may still be lower."]}, "run_times": {"this_property": ["Our DFT code, r²SCAN single point (16 atoms, 36 k-points): 8 s on 4 vCPUs (AMD EPYC 9R45).", "Our DFT code, HSE06 single point with band energies (16 atoms, 54 k-points, bands at 1 k-point): 3.1 min on 16 vCPUs (AMD EPYC).", "Our DFT code, r²SCAN single point with band energies (16 atoms, 60 k-points, bands at 4 k-points): 22 s on 4 vCPUs (AMD EPYC).", "Our DFT code, r²SCAN DFPT Γ-point phonons, permittivity and Born charges with their ground state (16 atoms, 90 k-points, 384-point k-mesh for the field's response in a reduced basis): 13 min on 16 vCPUs (AMD EPYC).", "pydefect, finite-size charge corrections, 16 runs: 2 to 3 s each on 4 vCPUs (AMD EPYC), summing to 35 s.", "Its runs, timed or not, include those on the perfect crystal, and any on an element, but not those behind its hull of competing phases."]}}